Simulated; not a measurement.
{"formula": "KRhBr4", "space_group": "C2/c", "property": "refractive index and optical absorption", "method": {"name": "r²SCAN+rVV10 by independent particles, moved to HSE06's gap, without excitons, local fields, phonons or spin–orbit coupling", "program": "dft", "known_error": "In our tests on 54 crystals with direct gaps over 1.2 eV, it missed the refractive index measured below the gap by 3% on average, while Abbe numbers were about a quarter too high, and absorption near the edge was often only half the measured."}, "notes": ["If this gap lies between the filled and the empty d levels of Rh, excitations within that shell can absorb light far below it.", "The onsets share the error of HSE06's gap. In our tests on 13 compounds of Ru, Rh or Os without moments, to which it gave under 2.3 eV, HSE06's gap was always wider than the measured one, by 0.35 eV on average.", "Coordinates of k are in the reciprocal axes of the conventional cell.", "The remaining notes are on the crystal's structure and ground state.", "In our tests on compounds of Rh, Ir, Pd, Pt or Au with oxygen or a halogen, the gap in r²SCAN+rVV10 was typically 30 to 50% narrower than HSE06's, which may itself be too wide."], "caution": "Some of these results are doubtful; see the notes after them.", "structure": {"cell": {"a": 7.268, "b": 17.49, "c": 6.201, "beta": 109.32}, "sites": [["K", "4e", 0, 0.1903, 0.25], ["Rh", "4e", 0, 0.4449, 0.25], ["Br", "8f", 0.2035, 0.4534, 0.6574], ["Br", "8f", 0.2211, 0.3442, 0.1904]], "relaxed_in": "r²SCAN+rVV10", "starting_structure": "a calculated one from the Alexandria database"}, "values": {"refractive_index_at_long_wavelengths": 2.07, "electronic_permittivity": 4.28, "refractive_index_at_589_nm": 2.21, "refractive_index_at_589_nm_by_polarisation": {"nearly perpendicular to the bc plane": 2.13, "along b": 2.2, "at 7° from c": 2.29}, "birefringence_at_long_wavelengths": 0.109, "birefringence_at_589_nm": 0.158, "abbe_number": 8.5, "onset_of_direct_absorption_at_1_per_μm_eV": 2.95, "onset_above_band_gap_eV": 0.1, "onset_of_direct_absorption_at_10_per_μm_eV": 3.09, "direct_absorption_at_589_nm_per_μm": 0, "efficiency_of_an_ideal_solar_cell_0.5_μm_thick_by_direct_absorption_percent": 5.0}, "ground_state": {"method": "r²SCAN+rVV10", "program": "dft", "energy_above_hull_meV_per_atom": 59, "magnetic_order": "none"}, "notes_on_the_results": {"notes": ["Every transition is moved up by 1.12 eV, which makes the least direct gap 2.93 eV, as in HSE06. The band gap in HSE06 is 2.86 eV, and without phonons nothing is absorbed between the two.", "The transition across r²SCAN+rVV10's least direct gap, at the zone-boundary point k = (0, 1, 0), is weak: its Kane energy 2|p|²/m is 0.07 eV, as a mean over polarisations. The first transition at that point whose mean Kane energy is 1 eV or more lies 1.66 eV higher.", "The polarisations' onsets lie close together: their spread, from where one reaches 1 per μm to where all do, is 0.06 eV.", "Up to 10 eV, the mean ε₂, smoothed by 0.1 eV, has peaks of 4.6 at 4.1 eV, 5.2 at 5.2 eV, 3.3 at 6.1 eV and 2.5 at 7.3 eV.", "Sunlight (AM1.5G) offers 2.7 mA/cm² above the band gap of 2.86 eV, of which a film 500 nm thick on a mirror, with no reflection at its front, absorbs 2.1 by direct transitions. With only the radiative loss of a perfect absorber with that gap, a film's efficiency would be 5.0%.", "Spin–orbit coupling, which is left out, narrows the band gap by 0.07 eV, and may move the onsets by as much."]}, "run_times": {"this_property": ["HSE06 single point with band energies (12 atoms, 24 k-points, bands at 5 k-points): 25 s on 16 vCPUs (Intel Xeon).", "r²SCAN+rVV10 single point with independent-particle optics (12 atoms, 48 k-points, 24-point k-mesh for the optics, 129 bands, k·p interpolation between the k-points): 2.6 min on 4 vCPUs (Intel Xeon).", "r²SCAN+rVV10 single point with independent-particle optics (12 atoms, 48 k-points, 1 k-point for the optics, 34 empty bands): 56 s on 4 vCPUs (Intel Xeon).", "Together these used 21 vCPU-minutes."]}}